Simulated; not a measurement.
{"formula": "Mn2FeTi3(PO4)6", "space_group": "R3", "property": "effective masses", "method": {"name": "r²SCAN+U without spin–orbit coupling or phonons, as the bare bands' conductivity masses, averaged over each edge's carriers at 300 K", "program": "The DFT code and BoltzTraP2 26.3.1"}, "notes": ["A carrier's mass is the harmonic mean over directions.", "The distance to the next band is the least at one k-point, among the states within 0.1 eV of the edge.", "A density-of-states mass is that of one band with both spins which would hold as many carriers.", "The moments are held in their order, which a real crystal may have lost at 300 K. Another order, even of nearly the same energy, can halve or double a heavy mass.", "Values are capped at 50 mₑ. A heavier mass is only rough, and the interpolation's noise can make it far too light.", "These masses can depend strongly on the U, and with the same U two codes differed by a quarter in one of our tests. Real carriers in such a crystal may hop as small polarons, which are left out.", "Coordinates of k are in the reciprocal axes of the conventional cell.", "The remaining notes are on the crystal's structure and ground state.", "In our tests on oxides, the gap in r²SCAN with a U missed measured ones by 0.5 eV on average, and was about as often too wide as too narrow.", "r²SCAN+U can choose the wrong magnetic order, or give one to a crystal that really has none."], "caution": "Some of these results are doubtful; see the notes after them.", "structure": {"cell": {"a": 8.612, "c": 20.881}, "sites": [["Mn", "3a", 0, 0, 0.0012], ["Mn", "3a", 0, 0, 0.4967], ["Fe", "3a", 0, 0, 0.1398], ["Ti", "3a", 0, 0, 0.3481], ["Ti", "3a", 0, 0, 0.6421], ["Ti", "3a", 0, 0, 0.8529], ["P", "9b", 0.0372, 0.3693, 0.9105], ["P", "9b", 0.0455, 0.6734, 0.4127], ["O", "9b", 0.0008, 0.1885, 0.3033], ["O", "9b", -0.0068, 0.807, 0.8069], ["O", "9b", 0.0079, 0.2136, 0.1824], ["O", "9b", 0.0245, 0.1842, 0.9185], ["O", "9b", 0.0216, 0.8393, 0.4177], ["O", "9b", 0.1647, 0.6961, 0.3548], ["O", "9b", 0.1631, 0.6974, 0.7365], ["O", "9b", 0.1596, 0.4914, 0.245]], "relaxed_in": "r²SCAN+U (U = 1.7 eV on Mn, 2.5 eV on Fe and 1.4 eV on Ti)", "starting_structure": "a calculated one from the Materials Project"}, "values": {"electron_mass_mₑ": "over 50", "electron_masses_by_direction_mₑ": {"in the ab plane": "over 50", "along c": 27}, "electron_density_of_states_mass_mₑ": 15, "effective_density_of_conduction_states_at_300_K_per_cm3": 1.4e+21, "conduction_bottom_at": "Γ", "distance_to_the_next_conduction_band_of_its_spin_eV": 0.09, "distance_to_the_conduction_bottom_of_the_other_spin_eV": 0.01, "hole_mass_mₑ": "over 50", "hole_masses_by_direction_mₑ": {"in the ab plane": "over 50", "along c": "over 50"}, "hole_density_of_states_mass_mₑ": 18, "effective_density_of_valence_states_at_300_K_per_cm3": 1.8e+21, "valence_top_at": "zone-boundary point k = (0, 0.5, 1)", "distance_to_the_next_valence_band_of_its_spin_eV": 2.46, "distance_to_the_valence_top_of_the_other_spin_eV": 1.7}, "ground_state": {"method": "r²SCAN+U", "program": "dft", "energy_above_hull_meV_per_atom": 13, "magnetic_order": "ferromagnetic", "kind_of_order_is_decided_in_this_method": false}, "notes_on_the_results": {"notes": ["Electrons, whose edge lies at Γ: 98 mₑ in the ab plane and 27.4 along c, with a harmonic mean of 53. Their density-of-states mass, that of one band with both spins which would hold as many carriers as all their valleys do, is 14.9 mₑ. At the edge's own wavevector, the next band of its spin lies 0.17 eV higher. Among the states within 0.1 eV of the edge, that vertical distance falls to about 0.09 eV. The other spin's edge lies about 0.01 eV higher.", "Holes, whose edge lies at the zone-boundary point k = (0, 0.5, 1): 890 mₑ in the ab plane and 530 along c, with a harmonic mean of 720. Their density-of-states mass, that of one band with both spins which would hold as many carriers as all their valleys do, is 17.6 mₑ. At the edge's own wavevector, the next band of its spin lies 2.72 eV lower. Among the states within 0.1 eV of the edge, that vertical distance falls to about 2.46 eV. The other spin's edge lies about 1.70 eV lower.", "The gap of these bands, 0.59 eV, is well under HSE06's, 1.09, but HSE06 can overstate the gaps of such compounds, so either may be the nearer.", "The real crystal may be a metal, without these band edges.", "The remaining notes are on the crystal's structure and ground state.", "The magnetic order is undecided, since the lowest states are too close to rank with confidence."], "on_the_method": {"known_error": "We have no test on magnets or on bands as narrow as its electrons' and holes', whose masses depend strongly on the functional and the U, and whose real carriers often hop as small polarons."}}, "run_times": {"this_property": ["r²SCAN+U single point with band energies, 7 runs (36 atoms, 98 k-points, spin-polarised): from 43 s (bands at 1 k-point) to 3.4 min (bands at 160 k-points) on 16 vCPUs (AMD EPYC), summing to 14 min.", "BoltzTraP2, band interpolation and Boltzmann transport (36 atoms, 14 bands, 65 irreducible k-points): 4 s on 4 vCPUs (Intel Xeon).", "Together these used 3.7 vCPU-hours."]}}